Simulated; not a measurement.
{"formula": "Au3TaTe4", "space_group": "P-43m", "property": "Bader charges", "method": {"name": "r²SCAN+rVV10, with Bader's analysis of the density", "program": "our DFT code", "known_error": "In our tests on over 100 crystals, our DFT code's and VASP's mean charges of an element differed by 0.01 e in the median, and by about 0.3 e at most, in perchlorates, where our DFT code's match a calculation with all the electrons."}, "notes": ["A Bader charge is not an oxidation state: in a salt it's usually smaller, and in an alloy it also counts how the atoms share the space.", "Our own script averages the atoms' charges, and gives any maximum of the density on a bond between two like atoms of a non-metal or metalloid to those atoms.", "The values leave out spin–orbit coupling.", "The remaining notes are on the crystal's structure and ground state.", "The gap in r²SCAN+rVV10 is typically 20 to 30% too narrow, by our tests."], "structure": {"cell": {"a": 6.212}, "sites": [["Au", "3c", 0, 0.5, 0.5], ["Ta", "1b", 0.5, 0.5, 0.5], ["Te", "4e", 0.2468, 0.2468, 0.2468]], "relaxed_in": "r²SCAN+rVV10", "starting_structure": "a calculated one from the Alexandria database"}, "values": {"mean_charges_e": {"Au": -0.4, "Ta": 1.45, "Te": -0.07}, "mean_basin_volumes_Å3": {"Au": 26.9, "Ta": 16.4, "Te": 35.7}}, "ground_state": {"method": "r²SCAN+rVV10", "program": "our DFT code", "energy_above_hull_meV_per_atom": 8, "magnetic_order": "none"}, "run_times": {"this_property": ["Our DFT code, r²SCAN+rVV10 single point with Bader charges (8 atoms, 256 k-points): 28 s on 4 vCPUs (AMD EPYC)."]}}